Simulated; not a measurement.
{"formula": "Ca8AuP5", "space_group": "I-4", "property": "relaxed structure and formation energy", "method": {"name": "r²SCAN", "program": "dft", "known_error": "On compounds other than oxides and halides in our tests, it missed measured formation enthalpies by 0.06 eV per atom and volumes by 1.6% on average. Its competing phases and elements may have used any of our builds. Put on one zero, their energies agreed within 0.13 meV per atom in nine of ten, but about one magnetic run in fifty ended in another state."}, "notes": ["A learned potential took the relaxation's first steps, and DFT finished it. No distortion of lower symmetry was looked for, except any that an order of spins or orbitals brings, so the crystal may be unstable against one.", "The values with spin–orbit coupling rest on a further run, with no atom moved. All the others leave it out.", "The hull is built from a list of measured and predicted phases of these elements, in the same method. Most of those were relaxed by a learned potential and then loosely by DFT, which in a few left the potential's cell as it was.", "In our tests the cohesive energies of 22 transition metals missed by 0.4 eV per atom on average, and a compound carries its elements' errors in proportion.", "A label such as Ca1 counts that element's sites, in the structure's order.", "The formation energy is relative to fcc Ca, fcc Au and black P (measured enthalpies usually start from red P or else from white P, which lies higher).", "Our list of phases has no other structure of this formula, so none was compared.", "The gap in r²SCAN is typically 20 to 30% too narrow, by our tests.", "With spin–orbit coupling a gap in r²SCAN is usually too narrow, so it needn't be nearer the real one than the gap without."], "values": {"formation_energy_eV_per_atom": -1.28, "energy_above_hull_meV_per_atom": 0, "cohesive_energy_eV_per_atom": 3.92, "band_gap_eV": 1.36, "gap_is_direct": false, "least_direct_gap_eV": 1.52, "density_g_per_cm3": 3.31, "volume_Å3_per_atom": 24.11, "magnetic_order": "none", "formation_energy_with_spin_orbit_eV_per_atom": -1.273, "band_gap_with_spin_orbit_eV": 1.08, "least_direct_gap_with_spin_orbit_eV": 1.26, "dimensions_of_bonding": 3, "is_polar": false, "nearest_neighbours_Å": {"Ca–P": 2.84, "Ca–Au": 3.05}, "neighbours": {"Ca1": "5 P at 2.84 to 3.33 Å, 1 Au at 3.29 Å and 1 Ca at 3.33 Å", "Ca2": "5 P at 2.87 to 3.13 Å and 1 Au at 3.05 Å", "Au": "8 Ca (4 at 3.05 and 4 at 3.29 Å)", "P1": "8 Ca (4 at 2.85 and 4 at 3.11 Å)", "P2": "8 Ca at 2.84 to 3.33 Å"}, "shortest_distances_of_other_pairs_Å": {"Ca–Ca": 3.2}, "lowest_mixture_of_other_formulas": [{"formula": "Ca3P2", "space_group": "C2/m", "share_of_atoms": 0.786, "formation_energy_eV_per_atom": -1.334, "structure_is_from": "OQMD"}, {"formula": "Ca3Au5", "space_group": "P-62m", "share_of_atoms": 0.114, "formation_energy_eV_per_atom": -0.8, "structure_is_from": "Alexandria"}, {"formula": "Ca4P3", "space_group": "Pbam", "share_of_atoms": 0.1, "formation_energy_eV_per_atom": -1.341, "structure_is_by_analogy": true}], "energy_above_that_mixture_meV_per_atom": -6}, "structure": {"cell": {"a": 8.809, "c": 8.7}, "sites": [["Ca", "8g", 0.0695, 0.1911, 0.3175], ["Ca", "8g", 0.0741, 0.3339, 0.9432], ["Au", "2a", 0, 0, 0], ["P", "2c", 0, 0.5, 0.25], ["P", "8g", 0.1355, 0.2524, 0.6304]], "relaxed_in": "r²SCAN", "before_relaxation": {"source": "a guess, made by putting other elements into another crystal's structure, and relaxing or resizing it with learned potentials", "space_group": "I-4", "cell": {"a": 8.799, "c": 8.686}, "sites": [["Ca", "8g", 0.0709, 0.1894, 0.3163], ["Ca", "8g", 0.0721, 0.3325, 0.9449], ["Au", "2a", 0, 0, 0], ["P", "2c", 0, 0.5, 0.25], ["P", "8g", 0.1341, 0.251, 0.6307]]}}, "notes_on_the_results": {"notes": ["Through its 5 P, Ca1 shares faces with 2 Ca, edges with 8 Ca, and corners with 13 Ca (Ca–P–Ca 97 to 165°). Through its 5 P, Ca2 shares faces with 3 Ca, edges with 5 Ca, and corners with 16 Ca (Ca–P–Ca 93 to 165°). That count leaves out Au.", "The relaxed crystal is itself among the listed phases, one built by analogy with a form of Sr₈AuP₅.", "No moments survive from a start with parallel spins.", "The band gap is indirect, from a point near k = (0.08, 0.25, 0) to a point near k = (0.54, 0.04, 0.28). The least direct gap lies at a point near k = (0.5, 0, 0.22). Here k is in the reciprocal axes of the conventional cell."]}, "run_times": {"relaxation_and_ground_state": ["The learned potential PET-MAD, first guess at the structure, which DFT may not use (14 atoms): 11 s on 4 vCPUs (Intel Xeon).", "r²SCAN single point, 3 runs (14 atoms): from 10 s (3×3×3 k-mesh) to 20 s (108 k-points) on 4 vCPUs (AMD EPYC), summing to 46 s.", "r²SCAN relaxation (14 atoms, 3×3×3 k-mesh, 4 steps): 16 s on 4 vCPUs (AMD EPYC).", "r²SCAN single point with band energies (14 atoms, 3×3×3 k-mesh, bands at 45 k-points): 9 s on 16 vCPUs (AMD EPYC).", "r²SCAN single point with band energies (14 atoms, 3×3×3 k-mesh, bands at 33 k-points): 24 s on 4 vCPUs (AMD EPYC).", "r²SCAN+SOC single point with band energies, 2 runs (14 atoms, 3×3×3 k-mesh): 9 s (bands at 13 k-points) and 11 s (with a search for the band edges over many further k-points) on 16 vCPUs (AMD EPYC).", "Together these used 14 vCPU-minutes."]}}